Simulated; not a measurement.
{"formula": "Ho3AuO6", "space_group": "P-1", "property": "Mössbauer parameters", "of": {"nucleus": "197Au"}, "method": {"name": "r²SCAN", "program": "our DFT code", "known_error": "Those of linear gold(I) were 11 to 38% too small, and those of square-planar gold(III) up to 1.9 mm/s off, most of all where the measured one is near zero."}, "notes": ["Spin–orbit coupling is left out, which can move the gradients at and beside Au. In our tests it moved some heavy elements' by next to nothing, and Bi's in Bi₂Se₃ by over half.", "The remaining notes are on the crystal's structure and ground state.", "Ho is calculated as trivalent, with its 4f electrons held in the core, so their moment and levels are left out. Its PAW file is pslibrary's, regenerated with an added f projector that was set by agreement with VASP.", "The gap in r²SCAN is usually too narrow, but the 4f levels that are left out, above all Pr's and Tb's, can really lie inside a wide gap, and make the real one narrower still.", "The ground state's values with spin–orbit coupling are our DFT code's without it, plus the changes that VASP finds in r²SCAN, since our DFT code can't add it with our PAW files that hold 4f electrons in the core."], "values": {"sites": {"Au": {"isomer_shift_mm_per_s": null, "quadrupole_splitting_mm_per_s": 1.38, "Vzz_1e21_V_per_m2": 12.3, "asymmetry": 0.57, "Vzz_axis": "at 84° to its shortest bond (to O)"}}}, "structure": {"cell": {"a": 3.548, "b": 5.501, "c": 6.977, "alpha": 89.87, "beta": 77.18, "gamma": 88.74}, "sites": [["Ho", "1a", 0, 0, 0], ["Ho", "2i", 0.3884, 0.5313, 0.2638], ["Au", "1b", 0, 0, 0.5], ["O", "2i", 0.1289, 0.2017, 0.7128], ["O", "2i", 0.165, 0.6842, 0.6069], ["O", "2i", 0.4776, 0.2562, 0.0288]], "relaxed_in": "r²SCAN", "starting_structure": "a calculated one, made by putting other elements into a structure from the Materials Project or the Crystallography Open Database and relaxing it with the learned potential PET-OMat"}, "ground_state": {"method": "r²SCAN", "program": "our DFT code", "energy_above_hull_meV_per_atom": 0, "magnetic_order_without_4f_moments": "none"}, "notes_on_the_results": {"notes": ["The parameters are for atoms at rest. Velocities are for the γ ray of 77.3 keV. The splitting has the sign of eQVzz, for the ground level's tabulated quadrupole moment Q of +547 mb (Stone, IAEA, INDC(NDS)-0833, 2021).", "At Au the isomer shift comes out as +1.32 mm/s.", "By Löwdin's projections in our DFT code, Au's d orbitals hold 9.01 electrons, and dxy + dx²−y² − (dxz + dyz)/2 − dz² is −0.67, with z along the axis of Vzz. These counts move charge from anions to cations, so they compare only between sites with like neighbours, and to about 0.03 electron. A positive imbalance makes Vzz more positive, but uneven p orbitals, which aren't counted, often outweigh it.", "The isomer shift is against a source in Pt, from the density at the nucleus by a straight line that is fitted to the measured shifts of 12 sites. It misses those by nearly a fifth of their range, so the shift isn't given as a value. Any hyperfine field from the 4f moments of Ho is left out."]}, "run_times": {"this_property": ["Our DFT code, r²SCAN single point with electric field gradients (10 atoms, 330 k-points): 60 s on 4 vCPUs (Intel Xeon).", "Our DFT code, r²SCAN single point (10 atoms, 330 k-points): 16 s on 16 vCPUs (Intel Xeon).", "Together these used 8.3 vCPU-minutes."]}}